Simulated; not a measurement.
{"formula": "Cu2ZnSnSe4", "space_group": "I-42m", "property": "point defect", "of": {"defect": "Mg on Cu's site"}, "method": {"name": "HSE06 supercell at one k-point, with the atoms held where r²SCAN left them after a search in PBEsol, and corrected for its size", "program": "VASP 6.6.1, with our DFT code for the band gap and the permittivities, and pydefect 0.10.1 for the correction", "known_error": "Twenty donors' levels were 0.13 eV from measured ones on average, but the eight deeper than 0.1 eV were 0.3 off and the worst 1.2; those tests had no host whose gap r²SCAN closes."}, "notes": ["A shallow level's depth isn't the hybrid's own, since the model takes its mass and permittivity from the study in r²SCAN.", "The values leave out spin–orbit coupling.", "The remaining notes are on the crystal's structure and ground state.", "r²SCAN puts Cu's and Ag's filled d levels too high, so such a compound's gap is typically 0.6 to 1.1 eV too narrow, and can close."], "caution": "Some of these results are doubtful; see the notes after them.", "structure": {"cell": {"a": 5.69, "c": 11.417}, "sites": [["Cu", "4d", 0, 0.5, 0.25], ["Zn", "2a", 0, 0, 0], ["Sn", "2b", 0, 0, 0.5], ["Se", "8i", 0.2411, 0.2411, 0.1342]], "relaxed_in": "r²SCAN", "starting_structure": "a calculated one from the Materials Project"}, "values": {"host_band_gap_eV": 0.61, "stable_charges": [1, 0], "transition_levels": [{"charges": "+1/0", "above_valence_band_eV": 0.6, "below_conduction_band_eV": 0.01, "kind": "shallow donor"}]}, "ground_state": {"method": "r²SCAN", "program": "our DFT code", "energy_above_hull_meV_per_atom": 9, "magnetic_order": "none"}, "notes_on_the_results": {"notes": ["Charges from +1 to −1 were calculated, in a supercell of 48 atoms whose images lie 10.7 Å apart. There, at one mean-value k-point, away from Γ, VASP relaxed seven defect structures with PBEsol, and then, with r²SCAN, the best at each charge that the defect held. A relaxation stops, often at its first step in the second functional, once it is predicted to gain under 4 meV more in the first or 8 meV in the second, and that gain is counted. One that runs out of steps may have up to 50 meV left. The size correction (after Kumagai and Oba) uses a static permittivity of 10.5 to 11.1 by axis, from our DFT code's perturbation theory with r²SCAN. That functional gives this crystal next to no gap, so the permittivity is a rough one, from a coarse k-mesh that avoids the points of high symmetry, and with the response to a field in HSE06.", "VASP then ran HSE06 on two of the defect's structures and on the perfect cell, with the atoms held. Those are the states that were stable in r²SCAN or might become so, and the hybrid hasn't tested any other charge. The valence-band top is the perfect cell's highest level, moved by r²SCAN's step from its k-point to the true top, and the gap of 0.6 eV is HSE06's by our DFT code.", "As the Fermi level rises through the gap, the defect's charge goes from +1 to 0. (+1/0) is shallow: no deeper state of its electron was found, and a hydrogen-like model with a calculated band mass of 0.091 free-electron masses binds it by roughly 0.01 eV. No negative state was found to be stable in the gap.", "Counting from the valence-band top, the study from r²SCAN's energies, in the same gap, has (+1/0) shallow, about 0.01 eV from the conduction-band bottom by a hydrogen-like model.", "At a charge of +1, it has 4 Se at 2.53 Å, where Cu had 4 Se at 2.41 Å.", "At a charge of −1 the extra electrons spread widely from each of the search's usual starting structures that settled in PBEsol, whose conduction band lies too low. So three distorted starting structures were relaxed again at a k-point where that band lies 0.24 eV higher. None gave a settled structure with those electrons localised in the gap. A DX centre isn't ruled out.", "With so narrow a gap in r²SCAN the bands are far from parabolic, so the band mass is rough, and so is a shallow level's depth. Only the nearest neighbours are listed, so longer bonds may be left out.", "In r²SCAN the crystal's bands meet or nearly do, so its step to the valence-band top is rough.", "Another form of this crystal is 4 meV per atom lower, so this one may be unstable to a distortion that this supercell can't hold."]}, "run_times": {"this_property": ["Our DFT code, r²SCAN single point (8 atoms, 75 k-points): 9 s on 4 vCPUs (AMD EPYC).", "Our DFT code, HSE06 single point with band energies, 2 runs (8 atoms, 75 k-points): 49 s (bands at 2 k-points) and 58 s (bands at 3 k-points) on 16 vCPUs (AMD EPYC).", "Our DFT code, HSE06 single point (8 atoms, 75 k-points): 31 s on 16 vCPUs (AMD EPYC).", "Our DFT code, r²SCAN single point with band energies (8 atoms, 5×5×5 k-mesh, bands at 4 k-points): 9 s on 4 vCPUs (AMD EPYC).", "Our DFT code, r²SCAN DFPT permittivity and Born charges with their ground state, stopped by an error (8 atoms, 75 k-points): 20 s on 16 vCPUs (AMD EPYC).", "Our DFT code, HSE06 DFPT permittivity and Born charges with their ground state (8 atoms, 75 k-points): 19 min on 32 vCPUs (AMD EPYC).", "Our DFT code, r²SCAN DFPT Γ-point phonons with their ground state (8 atoms, 75 k-points): 11 min on 16 vCPUs (AMD EPYC).", "pydefect, finite-size charge corrections, 9 runs: 2 to 3 s each on 4 vCPUs, summing to 20 s.", "Its runs, timed or not, include those on the perfect crystal, and the semilocal search for the defect's structures."]}}